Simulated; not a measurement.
{"formula": "NaFeCl4", "space_group": "P2_12_12_1", "property": "relaxed structure and formation energy", "method": {"name": "r²SCAN+U+rVV10 (U = 2.5 eV on Fe)", "program": "dft", "known_error": "On oxides and halides with a U in our tests, it missed measured formation enthalpies by 0.03 eV per atom and volumes by 2% on average. Its competing phases and elements may have used one too. Put on one zero, their energies agreed within 0.13 meV per atom in nine of ten, but about one magnetic run in fifty ended in another state."}, "notes": ["The hull is built from a list of measured and predicted phases of these elements, in the same method. Most of those were relaxed by a learned potential and then loosely by DFT, which in a few left the potential's cell as it was.", "The energies of the metals with a U, and of O₂, F₂ and Cl₂, each have a shift that is fitted to measured formation enthalpies.", "A label such as Cl1 counts that element's sites, in the structure's order.", "The formation energy is relative to bcc Na, Fe's fitted energy and Cl₂'s fitted energy.", "In our tests on five chlorides and bromides, the gap in r²SCAN with a U was up to 1.5 eV too narrow.", "r²SCAN+U+rVV10 can choose the wrong magnetic order, or give one to a crystal that really has none."], "caution": "Some of these results are doubtful; see the notes after them.", "structure": {"cell": {"a": 6.182, "b": 9.68, "c": 10.032}, "sites": [["Na", "4a", 0.0566, 0.0398, 0.1346], ["Fe", "4a", 0.0304, 0.7389, 0.7878], ["Cl", "4a", 0.14, 0.5586, 0.9034], ["Cl", "4a", 0.1695, 0.7327, 0.5849], ["Cl", "4a", 0.1732, 0.9277, 0.8786], ["Cl", "4a", 0.1715, 0.7572, 0.2137]], "relaxed_in": "r²SCAN+U+rVV10 (U = 2.5 eV on Fe)", "before_relaxation": {"source": "a measured one from the Crystallography Open Database", "space_group": "P2_12_12_1", "cell": {"a": 6.235, "b": 9.88, "c": 10.304}, "sites": [["Na", "4a", 0.053, 0.0362, 0.1313], ["Fe", "4a", 0.0373, 0.7386, 0.7882], ["Cl", "4a", 0.1369, 0.5618, 0.9004], ["Cl", "4a", 0.1738, 0.7321, 0.5913], ["Cl", "4a", 0.1768, 0.9226, 0.8782], ["Cl", "4a", 0.1878, 0.7576, 0.2161]]}}, "values": {"formation_energy_eV_per_atom": -1.388, "energy_above_hull_meV_per_atom": 12, "band_gap_eV": 2.76, "gap_is_direct": false, "least_direct_gap_eV": 2.78, "density_g_per_cm3": 2.44, "volume_Å3_per_atom": 25.01, "magnetic_order": "antiferromagnetic", "kind_of_order_is_decided_in_this_method": true, "net_moment_μB_per_formula_unit": 0.0, "dimensions_of_bonding": 3, "is_polar": false, "nearest_neighbours_Å": {"Fe–Cl": 2.2, "Na–Cl": 2.77}, "neighbours": {"Na": "7 Cl at 2.77 to 3.21 Å [1 more Cl at 3.75 Å]", "Fe": "4 Cl (1 at 2.20, 1 at 2.21 and 2 at 2.22 Å) [FeCl₄ tetrahedron, angles 104 to 113°]", "Cl1": "1 Fe at 2.20 Å and 1 Na at 2.77 Å", "Cl2": "1 Fe at 2.21 Å and 2 Na at 2.82 and 3.21 Å", "Cl3": "1 Fe at 2.22 Å and 2 Na at 2.88 and 2.98 Å", "Cl4": "1 Fe at 2.22 Å and 2 Na at 2.94 and 2.95 Å"}, "shortest_distances_of_other_pairs_Å": {"Na–Fe": 3.67}, "lowest_mixture_of_other_formulas": [{"formula": "FeCl3", "space_group": "R-3", "share_of_atoms": 0.667, "formation_energy_eV_per_atom": -1.054, "structure_is_from": "the Materials Project"}, {"formula": "NaCl", "space_group": "Fm-3m", "share_of_atoms": 0.333, "formation_energy_eV_per_atom": -2.091, "structure_is_from": "the Materials Project"}], "energy_above_that_mixture_meV_per_atom": 12}, "measured": ["Measured at an unlisted temperature: a = 6.235 Å, b = 9.880 Å and c = 10.304 Å (Richards and Gregory, Journal of Physical Chemistry 69, 239, 1965; COD 1528827). The relaxed volume is 5.4% smaller. In the measured cell, the relaxed fractional coordinates put every atom within 0.11 Å of its measured place.", "Measured: volume 26.45 Å³/atom (diffraction)."], "notes_on_the_results": {"notes": ["DFT reaches this structure both by itself and after a learned potential has taken the relaxation's first steps. No distortion of lower symmetry was looked for, except any that an order of spins or orbitals brings, so the crystal may be unstable against one.", "Its volume ends 5% smaller than in the measured structure from which it began, which is beyond the usual error.", "Through its 7 Cl, Na shares an edge with 1 Fe, and corners with 6 Na and 5 Fe. Through its 4 Cl, Fe shares an edge with 1 Na, and corners with 5 Na.", "Another structure of this formula, one built by analogy with a form of KFeCl₄, in space group P2_1/c, lies 1 meV per atom above the crystal, which counts as a tie, and its volume is about 2% smaller.", "Occupations of the d shells' natural orbitals, out of 1 for each spin, with U = 2.5 eV on Fe: Fe, majority 1.00 × 5 and minority 0.25 × 2, 0.22, 0.13, 0.11.", "The band gap is indirect, from Γ to the zone-boundary point k = (0.5, 0, 0). The least direct gap lies at the zone-boundary point k = (0, 0, 0.5). Here k is in the reciprocal axes of the conventional cell."]}, "run_times": {"relaxation_and_ground_state": ["The learned potential PET-OMat, first guess at the structure, which DFT may not use (24 atoms): 11 s on 4 vCPUs (AMD EPYC).", "r²SCAN+U+rVV10 single point, 16 runs (spin-polarised): from 12 s (24 atoms, 16 k-points) to 51 s (24 atoms, 72 k-points) on 16 vCPUs (AMD EPYC), summing to 6.1 min.", "r²SCAN+U+rVV10 single point, 3 runs (24 atoms, 16 k-points): from 20 s (light settings) to 36 s (spin-polarised) on 4 vCPUs (AMD EPYC), summing to 82 s.", "r²SCAN+U+rVV10 relaxation, 3 runs (24 atoms, spin-polarised): from 15 s (16 k-points, 2 steps) to 38 s (16 k-points, 8 steps) on 16 vCPUs (AMD EPYC), summing to 71 s.", "r²SCAN+U+rVV10 single point with band energies, 2 runs (24 atoms, 72 k-points, spin-polarised): 79 s (bands at 55 k-points) and 2.2 min (bands at 68 k-points) on 16 vCPUs.", "Together these used 3.0 vCPU-hours."]}}